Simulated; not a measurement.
{"formula": "Sc9MgIn2", "space_group": "P4/mmm", "property": "magnetic ground state among collinear orders", "method": {"name": "r²SCAN", "program": "dft", "known_error": "On metals with no moment on V to Ni or in an f shell in our tests, it told rightly whether a magnet has a net moment or is an antiferromagnet in 4 of 7, gave moments to 7 of 18 that have no magnetic order, and made weak magnets' moments several times too large. Its competing phases and elements may have used any of our builds. Put on one zero, their energies agreed within 0.13 meV per atom in nine of ten, but about one magnetic run in fifty ended in another state."}, "notes": ["The moments are spins alone, and a site's is that within a sphere whose radius is about 0.4 of its atom's shortest bond.", "A label such as Sc1 counts that element's sites, in the structure's order.", "The polarisation is averaged over about 0.1 eV.", "r²SCAN can give a metal moments that are too large, or that the real one lacks, and can choose the wrong order."], "caution": "Some of these results are doubtful; see the notes after them.", "values": {"magnetic_order": "ferromagnetic", "kind_of_order_is_decided_in_this_method": true, "net_moment_μB_per_formula_unit": 5.45, "magnetisation_T": 0.22, "site_moments_μB": {"Sc1": 0.4, "Sc2": 0.47, "Sc3": 0.48, "Sc4": 0.43, "In": -0.07}, "spin_polarisation_at_fermi_level_percent": 60, "list_of_orders": [{"order": "parallel spins", "energy_meV_per_magnetic_atom": 0}, {"order": "no moments", "energy_meV_per_magnetic_atom": 48}]}, "structure": {"cell": {"a": 4.538, "c": 13.732}, "sites": [["Sc", "1a", 0, 0, 0], ["Sc", "2e", 0, 0.5, 0.5], ["Sc", "2g", 0, 0, 0.3364], ["Sc", "4i", 0, 0.5, 0.1715], ["Mg", "1c", 0.5, 0.5, 0], ["In", "2h", 0.5, 0.5, 0.335]], "relaxed_in": "r²SCAN", "starting_structure": "a calculated one from the Alexandria database"}, "ground_state": {"method": "r²SCAN", "program": "dft", "energy_above_hull_meV_per_atom": 33}, "notes_on_the_results": {"notes": ["By their coarse meshes of k-points, the list's energies can be several meV off.", "This is the lowest state found from 11 collinear starts. The list's distances and energies, per Sc, are from rougher runs with fewer k-points, on the structure relaxed from parallel spins. With the two compared states relaxed and with the full k-points, the best other state lies 48 meV per Sc higher."]}}